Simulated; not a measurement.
{"formula": "KAu(IO3)4", "space_group": "C2", "property": "band gap", "method": {"name": "HSE06, without phonons or spin–orbit coupling, but for the values that name the coupling", "program": "dft", "known_error": "In our tests on 150 semiconductors to which it gave 1 to 4 eV, HSE06 missed the measured gap by 0.3 eV on average, and was up to about 1 eV too narrow in ionic ones."}, "notes": ["HSE06's band edges were sought on its k-mesh, at points where the ground state's bands lie at or near their edges, and where its own levels pointed to a narrower gap. So a place that symmetry doesn't fix is usually taken from those bands, and is only rough.", "The change that spin–orbit coupling makes to the gap is from HSE06 made self-consistent with it.", "Coordinates of k are in the reciprocal axes of the conventional cell."], "structure": {"cell": {"a": 13.477, "b": 5.485, "c": 8.373, "beta": 108.96}, "sites": [["K", "2a", 0, -0.008, 0], ["Au", "2b", 0, 0.8187, 0.5], ["I", "4c", 0.1533, 0.506, 0.3423], ["I", "4c", 0.1786, 0.5553, 0.8341], ["O", "4c", 0.0263, 0.4297, 0.1983], ["O", "4c", 0.1029, 0.8366, 0.7308], ["O", "4c", 0.1177, 0.82, 0.4043], ["O", "4c", 0.15, 0.3466, 0.5291], ["O", "4c", 0.1984, 0.1473, 0.1888], ["O", "4c", 0.1962, 0.6819, 0.0409]], "relaxed_in": "r²SCAN", "starting_structure": "a calculated one from the Materials Project"}, "values": {"band_gap_eV": 3.74, "gap_type": "indirect", "valence_top_at": "near k = (0.33, 0, 0.33)", "conduction_bottom_at": "zone-boundary point k = (1, 0, −0.5)", "least_direct_gap_eV": 3.78, "least_direct_gap_at": "zone-boundary point k = (1, 0, −0.5)", "band_gap_with_spin_orbit_eV": 3.79, "gap_type_with_spin_orbit": "indirect, but nearly direct", "least_direct_gap_with_spin_orbit_eV": 3.82}, "ground_state": {"method": "r²SCAN", "program": "dft", "energy_above_hull_meV_per_atom": 0, "band_gap_eV": 2.66, "band_gap_with_spin_orbit_eV": 2.68, "magnetic_order": "none"}, "run_times": {"this_property": ["HSE06 single point with band energies, 2 runs (18 atoms): 32 s (15 k-points, bands at 3 k-points) and 60 s (36 k-points, bands at 5 k-points) on 16 vCPUs (AMD EPYC).", "HSE06+SOC single point with band energies (18 atoms, 15 k-points, bands at 3 k-points): 2.3 min on 32 vCPUs (AMD EPYC).", "Together these used 98 vCPU-minutes."]}}